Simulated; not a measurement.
{"material": "amorphous SiO₂/largely crystalline HfO₂ with an oxide layer of 75% Ge and 25% B", "family": "dipole layers between amorphous silica and largely crystalline hafnia", "design": {"dopant": "Ge", "codopant": "B", "share": 25}, "added_cations_1e14_per_cm2": {"B": 1.81, "Ge": 5.44}, "method": "Learned potentials made this structure. NEP89 quenched the two films, and PET-MAD relaxed them, and then, with every mass set to 25 u, melted the middle of the stack at 5000 K, held it at 3200 K for 4.5 ps, cooled it to 1400 K in 9 ps and then to 100 K, and relaxed it. r²SCAN at 500 eV (PAW, Γ point, dipole correction) then relaxed it for up to 12 steps, towards 0.12 eV/Å. Atoms tagged 0 stayed where the potentials put them, and those tagged 2 moved as one body. The undoped stacks' and crystalline oxides' values were calculated beforehand in the DFT code, with the same PAW files. A threshold shift is the vacuum step of a blank, which is the same stack with a layer of HfO₂, less this stack's.", "check_against_measurements": "This method missed its check: for six elements, differences between mean shifts were 0.32 V off, where 0.25 was allowed and predicting no change gives 0.44. That supports a large change's direction, and not its size. The other quantities are unchecked. No measured shift was compared for B. No measured shift was compared for Ge.", "limits": "There is no silicon channel, gate metal or fixed charge, and the layer was put at the interface by hand. The potentials have no explicit long-range electrostatics. PET-MAD's energies favour large dipoles more than r²SCAN's do, so it probably exaggerates differences between layers. The slab's free faces can set its gap. The melt's height is fixed by an assumed volume for each oxide, which the added thickness mostly repeats.", "note": "This is one small glass. Its step scatters from glass to glass by 0.6 to 1.2 V, depending on the layer, so only the mean of many is a prediction. A state's shares are as the DFT code divides it among the atoms, and another division would give other shares.", "zero_of_the_shifts": "The blank only adds HfO₂ to HfO₂, which should shift nothing, yet its vacuum step lies 0.26 ± 0.05 V from that of the stack with no layer, for an unknown cause. So the zero of these shifts is unsure by about that much, and those from the blank were mostly more negative than the measured ones. This layer's mean shift is negative from the blank and positive from the stack with no layer, so the calculation doesn't show which way it moves a threshold.", "threshold_shift_of_all_cells_V": {"mean": -0.161, "standard_error": 0.087, "cells": 124, "mean_from_the_stack_with_no_layer": 0.099}, "r2SCAN": {"vacuum_step_hafnia_less_silica_eV": -2.379, "slab_gap_eV": 3.742, "highest_filled_state_shares": {"O": 0.95, "Si": 0.01, "Hf": 0.03, "Ge": 0.0, "B": 0.0}, "lowest_empty_state_shares": {"O": 0.5, "Si": 0.01, "Hf": 0.28, "Ge": 0.2, "B": 0.0}, "threshold_shift_V": 1.38, "largest_force_left_eV_per_angstrom": 5.22, "dopants": {"B": {"effective_coordination_number": 2.99, "oxygen_bond_angstrom": 1.366, "share_of_its_oxygens_on_Si": 0.33, "share_of_its_oxygens_on_Hf": 0.17}, "Ge": {"effective_coordination_number": 4.03, "oxygen_bond_angstrom": 1.766, "share_of_its_oxygens_on_Si": 0.26, "share_of_its_oxygens_on_Hf": 0.65}}, "Si_O_Si_bridges": 42, "oxygens_on_one_Si": 12, "O_O_bonds": 0}, "structure_from_the_learned_potentials": {"cell_angstrom": [10.5, 10.5, 29.0], "elements": "O O Si Si Si Si O Si O O O Si O O O O O O O O Si Si Si Si O O O O O O O Si O O O O O O Si O Si O O O Si Si Si Si O O Si Si Si O O O Si O O O O O O Si Si Si O O O O O O Hf O O O Hf O Hf O O Hf Hf O Hf O O O O Hf O Hf Hf O O O O O O O O O O O O O O O O Hf O O Hf Hf O Hf O O O O Hf Hf Hf O Hf Hf Hf Hf O O O O O O Hf O O O O Hf Hf O O Hf O O O Ge Ge O Ge Ge B O O B O O O Ge O Ge O O O O O", "tags": "01000011111001110101001001000010001001101101101111101111101100010011000011211122222122212221112211222121211111121222211212121221121122211211212111111111111111111111111", "positions_angstrom": [[1.488, 1.186, 6.93], [3.604, 1.378, 9.984], [5.208, 3.607, 6.274], [2.001, 6.512, 8.495], [0.108, 1.765, 7.625], [2.524, 10.424, 6.704], [9.362, 4.548, 9.361], [7.99, 1.175, 11.996], [2.597, 3.16, 11.695], [1.785, 4.466, 13.559], [6.9, 2.36, 12.117], [10.142, 4.735, 7.925], [2.964, 9.984, 8.223], [9.893, 10.01, 10.011], [5.009, 9.598, 10.027], [8.168, 0.603, 13.519], [0.076, 7.246, 5.131], [10.239, 8.125, 18.577], [6.92, 10.474, 6.143], [3.666, 1.028, 12.604], [5.449, 0.636, 6.477], [6.545, 5.991, 6.416], [4.896, 5.887, 11.454], [3.738, 6.014, 6.139], [5.057, 3.62, 7.891], [6.656, 3.846, 9.919], [7.717, 6.801, 5.66], [5.443, 2.107, 5.797], [2.614, 6.814, 5.307], [1.752, 9.341, 5.772], [2.114, 7.081, 10.002], [5.653, 4.68, 8.954], [9.348, 0.839, 7.115], [1.266, 7.563, 7.499], [0.004, 6.919, 14.847], [9.539, 5.99, 7.104], [3.376, 6.123, 7.724], [3.352, 8.687, 11.639], [9.706, 4.912, 10.918], [9.103, 8.836, 6.246], [4.951, 8.836, 11.444], [0.274, 1.818, 9.214], [10.342, 3.314, 7.144], [9.467, 1.67, 11.511], [6.952, 3.858, 11.51], [9.23, 7.217, 6.06], [2.817, 1.588, 11.394], [9.477, 2.487, 17.125], [4.605, 5.369, 9.946], [9.828, 6.503, 11.211], [0.019, 0.917, 10.529], [4.172, 0.146, 9.102], [2.48, 7.329, 11.57], [8.437, 4.404, 11.778], [0.557, 4.268, 11.519], [0.572, 5.506, 18.007], [8.856, 7.586, 11.914], [7.96, 9.428, 8.34], [1.411, 0.772, 11.312], [7.507, 0.177, 10.805], [6.523, 4.466, 5.848], [3.907, 4.44, 5.711], [3.986, 0.092, 5.957], [8.314, 9.573, 9.912], [1.427, 7.761, 5.882], [8.323, 10.082, 6.913], [5.828, 4.806, 12.22], [3.423, 6.078, 12.08], [5.176, 6.732, 5.949], [1.083, 5.178, 8.535], [6.45, 5.825, 8.067], [5.37, 0.556, 8.096], [7.646, 1.63, 19.74], [0.329, 9.989, 14.68], [7.468, 4.157, 22.047], [0.377, 2.808, 18.034], [5.792, 9.41, 18.479], [9.146, 5.891, 20.128], [7.469, 7.938, 23.426], [0.473, 6.691, 21.844], [3.968, 4.163, 22.056], [5.719, 5.274, 22.33], [3.966, 7.941, 23.432], [7.617, 8.316, 18.489], [5.719, 0.03, 22.339], [0.468, 4.162, 22.056], [9.218, 1.392, 23.819], [5.593, 5.482, 20.261], [2.217, 1.397, 23.826], [3.968, 2.693, 23.45], [5.718, 1.394, 23.816], [0.427, 6.7, 19.629], [7.281, 6.622, 19.575], [4.021, 3.121, 18.111], [2.218, 9.089, 23.863], [2.218, 3.842, 23.869], [5.513, 7.994, 19.855], [9.426, 0.895, 16.924], [9.215, 3.837, 23.868], [0.471, 9.416, 22.046], [3.961, 1.444, 21.863], [5.562, 9.61, 12.742], [2.217, 6.647, 23.81], [7.266, 0.267, 18.212], [7.467, 1.439, 21.861], [9.309, 2.599, 20.179], [5.255, 0.997, 14.939], [4.877, 8.101, 17.126], [6.792, 5.513, 18.037], [6.122, 3.718, 17.791], [2.41, 8.053, 19.378], [3.956, 6.692, 21.846], [9.169, 9.757, 18.149], [0.47, 7.939, 23.431], [5.72, 9.085, 23.858], [2.218, 0.035, 22.344], [7.468, 9.412, 22.04], [2.18, 7.543, 16.194], [4.091, 5.8, 15.148], [3.967, 9.416, 22.046], [1.558, 8.445, 14.483], [0.468, 2.692, 23.451], [4.084, 1.676, 19.69], [9.22, 6.642, 23.798], [0.467, 1.62, 19.75], [9.218, 5.273, 22.33], [2.218, 5.279, 22.335], [4.016, 6.666, 19.774], [5.647, 0.242, 20.196], [5.721, 3.839, 23.869], [5.938, 2.709, 19.592], [0.842, 10.481, 18.289], [5.716, 6.645, 23.797], [0.47, 1.444, 21.864], [7.468, 2.69, 23.447], [2.226, 5.466, 20.098], [9.256, 0.078, 20.014], [9.217, 9.082, 23.856], [2.222, 2.726, 19.823], [10.474, 5.262, 16.114], [9.22, 0.029, 22.339], [3.905, 2.914, 14.614], [7.467, 6.686, 21.842], [2.23, 4.127, 18.317], [3.84, 10.489, 18.336], [1.947, 4.349, 16.196], [8.515, 5.896, 15.984], [9.22, 9.843, 14.064], [3.043, 4.4, 14.808], [9.686, 3.475, 15.873], [8.696, 7.12, 14.805], [3.762, 6.909, 16.519], [1.659, 3.978, 12.263], [3.642, 5.78, 17.934], [3.286, 9.413, 14.474], [5.032, 2.342, 15.179], [5.594, 7.346, 11.393], [8.398, 8.813, 15.277], [5.868, 3.053, 15.963], [4.419, 0.0, 13.762], [8.056, 6.897, 13.177], [2.295, 9.721, 18.88], [8.04, 2.877, 17.922], [1.412, 7.546, 12.721], [8.024, 8.16, 10.64], [2.294, 0.284, 20.307], [9.544, 8.894, 12.598]]}, "structure_after_r2SCAN": {"cell_angstrom": [10.5, 10.5, 29.0], "elements": "O O Si Si Si Si O Si O O O Si O O O O O O O O Si Si Si Si O O O O O O O Si O O O O O O Si O Si O O O Si Si Si Si O O Si Si Si O O O Si O O O O O O Si Si Si O O O O O O Hf O O O Hf O Hf O O Hf Hf O Hf O O O O Hf O Hf Hf O O O O O O O O O O O O O O O O Hf O O Hf Hf O Hf O O O O Hf Hf Hf O Hf Hf Hf Hf O O O O O O Hf O O O O Hf Hf O O Hf O O O Ge Ge O Ge Ge B O O B O O O Ge O Ge O O O O O", "tags": "01000011111001110101001001000010001001101101101111101111101100010011000011211122222122212221112211222121211111121222211212121221121122211211212111111111111111111111111", "positions_angstrom": [[1.488, 1.186, 6.93], [3.556, 1.426, 9.883], [5.208, 3.607, 6.274], [2.001, 6.512, 8.495], [0.108, 1.765, 7.625], [2.524, 10.424, 6.704], [9.214, 4.666, 9.273], [7.916, 1.186, 12.022], [2.443, 3.115, 11.624], [1.052, 4.074, 13.345], [6.88, 2.408, 12.198], [10.142, 4.735, 7.925], [2.964, 9.984, 8.223], [9.836, 9.992, 10.126], [4.953, 9.634, 10.104], [7.84, 0.411, 13.469], [0.076, 7.246, 5.131], [9.222, 7.345, 18.134], [6.92, 10.474, 6.143], [3.729, 0.945, 12.414], [5.449, 0.636, 6.477], [6.545, 5.991, 6.416], [4.784, 5.818, 11.426], [3.738, 6.014, 6.139], [5.057, 3.62, 7.891], [6.655, 3.86, 9.936], [7.717, 6.801, 5.66], [5.443, 2.107, 5.797], [2.614, 6.814, 5.307], [1.752, 9.341, 5.772], [2.039, 7.052, 9.989], [5.653, 4.68, 8.954], [9.348, 0.839, 7.115], [1.266, 7.563, 7.499], [-0.501, 6.442, 14.756], [9.539, 5.99, 7.104], [3.376, 6.123, 7.724], [3.2, 8.603, 11.582], [9.564, 5.022, 10.819], [9.103, 8.836, 6.246], [4.806, 8.746, 11.444], [0.16, 1.799, 9.238], [10.342, 3.314, 7.144], [9.471, 1.607, 11.686], [6.918, 3.872, 11.534], [9.23, 7.217, 6.06], [2.779, 1.568, 11.301], [8.356, 1.8, 16.625], [4.533, 5.278, 9.924], [9.606, 6.597, 11.225], [-0.036, 0.915, 10.582], [4.172, 0.146, 9.102], [2.367, 7.22, 11.56], [8.422, 4.404, 11.791], [0.502, 4.334, 11.077], [-0.486, 4.706, 17.677], [8.709, 7.67, 12.064], [7.96, 9.428, 8.34], [1.394, 0.716, 11.274], [7.443, 0.412, 10.654], [6.523, 4.466, 5.848], [3.907, 4.44, 5.711], [3.986, 0.092, 5.957], [8.239, 9.688, 9.919], [1.427, 7.761, 5.882], [8.323, 10.082, 6.913], [5.764, 4.795, 12.208], [3.316, 5.982, 12.061], [5.176, 6.732, 5.949], [1.083, 5.178, 8.535], [6.45, 5.825, 8.067], [5.37, 0.556, 8.096], [6.627, 0.868, 19.326], [0.053, 9.986, 14.947], [6.441, 3.323, 21.636], [-0.732, 1.953, 17.596], [4.867, 8.726, 18.026], [8.156, 5.17, 19.787], [6.441, 7.104, 23.015], [-0.554, 5.858, 21.433], [2.941, 3.329, 21.645], [4.692, 4.44, 21.919], [2.939, 7.107, 23.02], [6.683, 7.688, 18.257], [4.691, -0.804, 21.927], [-0.559, 3.328, 21.645], [8.191, 0.558, 23.408], [4.588, 4.635, 19.747], [1.19, 0.563, 23.415], [2.941, 1.859, 23.039], [4.691, 0.56, 23.405], [-0.586, 5.962, 19.233], [6.329, 5.966, 19.236], [2.954, 2.474, 17.89], [1.191, 8.256, 23.452], [1.191, 3.008, 23.458], [4.447, 7.221, 19.325], [8.338, 0.237, 16.047], [8.187, 3.004, 23.457], [-0.556, 8.582, 21.635], [2.933, 0.61, 21.452], [5.272, 9.353, 12.888], [1.19, 5.813, 23.398], [6.345, -0.43, 17.737], [6.44, 0.606, 21.45], [8.28, 1.844, 19.834], [4.561, 0.658, 15.024], [4.377, 7.529, 16.494], [6.145, 4.85, 17.707], [5.044, 3.264, 17.754], [1.349, 7.278, 19.029], [2.929, 5.858, 21.434], [8.189, 8.974, 17.626], [-0.557, 7.106, 23.02], [4.693, 8.251, 23.447], [1.191, -0.799, 21.933], [6.441, 8.578, 21.629], [1.62, 7.515, 16.14], [3.122, 5.381, 14.798], [2.939, 8.583, 21.635], [0.916, 8.272, 14.332], [-0.559, 1.858, 23.04], [3.043, 0.886, 19.31], [8.192, 5.808, 23.387], [-0.615, 0.804, 19.372], [8.191, 4.439, 21.919], [1.191, 4.446, 21.924], [2.976, 5.919, 19.377], [4.65, -0.537, 19.782], [4.694, 3.005, 23.458], [4.896, 1.919, 19.309], [-0.247, 9.72, 17.857], [4.689, 5.811, 23.386], [-0.557, 0.61, 21.452], [6.441, 1.856, 23.036], [1.219, 4.653, 19.667], [8.247, -0.658, 19.569], [8.19, 8.249, 23.445], [1.126, 1.885, 19.46], [9.532, 4.622, 15.743], [8.192, -0.805, 21.928], [2.964, 2.341, 14.541], [6.439, 5.852, 21.431], [1.096, 3.29, 18.006], [2.815, 9.716, 17.921], [1.017, 3.741, 15.937], [7.768, 5.559, 15.656], [8.842, 9.973, 14.619], [2.204, 3.892, 14.639], [8.598, 2.917, 15.485], [8.245, 6.876, 14.677], [3.035, 6.474, 16.177], [1.349, 3.845, 12.011], [2.946, 5.216, 17.49], [2.616, 9.263, 14.175], [4.148, 1.959, 15.141], [5.456, 7.281, 11.274], [8.053, 8.474, 15.489], [4.836, 2.855, 15.867], [3.933, -0.261, 13.653], [7.638, 6.91, 13.052], [1.252, 8.921, 18.363], [6.998, 2.088, 17.564], [1.196, 7.333, 12.604], [7.909, 8.425, 10.876], [1.242, -0.573, 19.869], [9.472, 8.645, 13.235]]}, "run_times": ["melt and quench of 2 cells with the learned potential PET-MAD, 64 runs (167 atoms): 2,628 to 5,734 s each on 4 vCPUs (AMD EPYC, Intel Xeon).", "r²SCAN relaxation, 127 runs (167 atoms): 89 to 947 s each on 16 vCPUs (AMD EPYC, Intel Xeon).", "HSE06 single point, 4 runs (167 atoms): 550 to 1,149 s each on 16 vCPUs (AMD EPYC, Intel Xeon)."]}